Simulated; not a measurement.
{"formula": "La4AgAu3", "space_group": "Pm", "property": "Bader charges", "method": {"name": "r²SCAN, with Bader's analysis of the density", "program": "our DFT code", "known_error": "In our tests on over 100 crystals, our DFT code's and VASP's mean charges of an element differed by 0.01 e in the median, and by about 0.3 e at most, in perchlorates, where our DFT code's match a calculation with all the electrons."}, "notes": ["A Bader charge is not an oxidation state: in a salt it's usually smaller, and in an alloy it also counts how the atoms share the space.", "Our own script averages the atoms' charges, and gives any maximum of the density on a bond between two like atoms of a non-metal or metalloid to those atoms.", "Electrons between the atoms, as in an electride, count as an atom's unless the density has a maximum there.", "The values leave out spin–orbit coupling."], "structure": {"cell": {"a": 5.957, "b": 4.894, "c": 7.64, "beta": 90.06}, "sites": [["La", "1a", 0, 0, 0], ["La", "1a", 0.2035, 0, 0.5069], ["La", "1b", 0.4859, 0.5, 0.1273], ["La", "1b", 0.7063, 0.5, 0.6375], ["Ag", "1a", 0.7053, 0, 0.3526], ["Au", "1a", 0.506, 0, 0.8591], ["Au", "1b", 0.2006, 0.5, 0.7745], ["Au", "1b", 0.9849, 0.5, 0.279]], "relaxed_in": "r²SCAN", "starting_structure": "a calculated one from the Open Quantum Materials Database"}, "values": {"mean_charges_e": {"La": 1.42, "Ag": -1.09, "Au": -1.53}, "mean_basin_volumes_Å3": {"La": 24.6, "Ag": 28.9, "Au": 31.8}}, "ground_state": {"method": "r²SCAN", "program": "our DFT code", "energy_above_hull_meV_per_atom": 1, "magnetic_order": "none"}, "run_times": {"this_property": ["Our DFT code, r²SCAN single point with Bader charges (8 atoms, 400 k-points): 24 s on 16 vCPUs (AMD EPYC)."]}}